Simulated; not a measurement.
{"formula": "BaAg2IrF8", "space_group": "P2/m", "property": "magnetic ground state among collinear orders", "method": {"name": "r²SCAN", "program": "The DFT code, and the DFT code for spin–orbit coupling, in r²SCAN's locally collinear form", "known_error": "On insulators without a U in our tests, it told rightly whether a magnet has a net moment or is an antiferromagnet in 124 of 135, missed measured ordered moments by 0.4 μB on average, and gave an order to 9 of 22 that really have none. Its competing phases and elements may have used any of our builds. Put on one zero, their energies agreed within 0.13 meV per atom in nine of ten, but about one magnetic run in fifty ended in another state."}, "notes": ["The moments are spins alone, and a site's is that within a sphere whose radius is about 0.4 of its atom's shortest bond. That holds only a third to three quarters of a 4d or 5d ion's spin.", "A label such as F2 counts that element's sites, in the structure's order.", "The values with spin–orbit coupling rest on a further run, with no atom moved and the spins started along c. All the others leave it out.", "The ground state's two gaps alone don't show whether spin–orbit coupling has inverted the bands.", "The magnetic orders were compared without spin–orbit coupling, which is strong on Ir, and can change which is lowest."], "caution": "Some of these results are doubtful; see the notes after them.", "values": {"magnetic_order": "antiferromagnetic", "kind_of_order_is_decided_in_this_method": true, "net_moment_μB_per_formula_unit": 0.0, "site_moments_μB": {"Ir": [0.48, -0.48], "F2": [0.06, -0.06]}, "with_spin_orbit": {"sizes_of_spin_moments_μB": {"Ir": 0.04}}, "without_it_on_the_same_k_points": {"sizes_of_spin_moments_μB": {"Ir": 0.49}}, "list_of_orders": [{"order": "the ground state's order (spins opposed in all of the Ir–Ir pairs at 4.44 Å, all at 5.53 Å and all at 7.73 Å)", "energy_meV_per_magnetic_atom": -5.5}, {"order": "spins opposed in all of the Ir–Ir pairs at 4.44 Å, all at 5.53 Å and none at 7.73 Å", "energy_meV_per_magnetic_atom": -5.5}, {"order": "spins opposed in all of the Ir–Ir pairs at 4.44 Å, none at 5.53 Å and none at 7.73 Å", "energy_meV_per_magnetic_atom": -5.1}, {"order": "spins opposed in all of the Ir–Ir pairs at 4.44 Å, none at 5.53 Å and all at 7.73 Å", "energy_meV_per_magnetic_atom": -5.0}, {"order": "parallel spins", "energy_meV_per_magnetic_atom": 0}]}, "structure": {"cell": {"a": 4.441, "b": 7.729, "c": 5.526, "beta": 97.59}, "sites": [["Ag", "2i", 0, 0.2521, 0], ["Ba", "1g", 0.5, 0, 0.5], ["Ir", "1h", 0.5, 0.5, 0.5], ["F", "2m", 0.0359, 0, 0.7587], ["F", "2n", 0.1223, 0.5, 0.2837], ["F", "4o", 0.4007, 0.3102, 0.7136]], "relaxed_in": "r²SCAN", "starting_structure": "a calculated one from the Alexandria database"}, "ground_state": {"method": "r²SCAN", "program": "The DFT code, and the DFT code for spin–orbit coupling, in r²SCAN's locally collinear form", "energy_above_hull_meV_per_atom": 67}, "notes_on_the_results": {"notes": ["By their coarse meshes of k-points, the list's energies can be several meV off.", "Spins are opposed in all of the Ir–Ir pairs at 4.44 Å and in all at 5.53 Å. The spins form alternating (1 1 −1) layers, 3.3 Å apart.", "This is the lowest state found from 12 collinear starts. The list's distances and energies, per Ir, are from rougher runs with fewer k-points, on the structure relaxed from parallel spins. With the full k-points, and relaxed only where that promised a gain, this state lies 5.6 meV per Ir below parallel spins. Relaxing this order promised next to no gain, so its structure is the one to which the parallel start relaxed. The list leaves out further states, from +0.3 up.", "Without a U, the gap in r²SCAN of a compound with moments on an open d shell can be several times too narrow.", "The two runs' gaps are 0.46 eV with the coupling and 0.23 eV without it. The gap with the coupling is given as it stands, so its difference from the ground state's own gap includes the change of PAW data.", "With spin–orbit coupling, Ir's spin density can point many ways within each atom, and r²SCAN has no unique form for that. The run with it takes the locally collinear form, which follows the spin's direction at each point. The gap and Ir's spin can depend strongly on that choice, and on the code. The projected form, which is the DFT code's default and takes only the spin along one axis, tends to give narrower gaps, and the multicollinear form wider ones. None is known to be the most accurate.", "The integral of the spin density's size, whatever its direction, is 1.03 μB per formula unit with the coupling and 1.05 without it."]}}